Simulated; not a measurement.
{"formula": "CdZnS2", "space_group": "Pna2_1", "property": "point defect", "of": {"defect": "interstitial H"}, "method": {"name": "DD-RSH-CAM supercell at one k-point, with the atoms held where r²SCAN left them after a search in PBEsol, and corrected for its size", "program": "VASP 6.6.1, with our DFT code for the band gap and the permittivities, and pydefect 0.10.1 for the correction", "known_error": "Hydrogen's levels were 0.13 eV from measured ones on average in eight semiconductors."}, "notes": ["Charges from +1 to −1 were calculated, in a supercell of 48 atoms whose images lie 9.5 Å apart. There, at one mean-value k-point, away from Γ, VASP relaxed twelve defect structures with PBEsol, and then, with r²SCAN, the best at each charge that the defect held. A relaxation stops, often at its first step in the second functional, once it is predicted to gain under 4 meV more in the first or 8 meV in the second, and that gain is counted. One that runs out of steps may have up to 50 meV left. The size correction (after Kumagai and Oba) uses a static permittivity of 8.6 to 9.2 by axis.", "VASP then ran DD-RSH-CAM on four of the defect's structures and on the perfect cell, with the atoms held. Those are the states that were stable in r²SCAN or might become so, and the hybrid hasn't tested any other charge. The valence-band top is the perfect cell's highest level, moved by r²SCAN's step from its k-point to the true top, and the gap of 3.3 eV is DD-RSH-CAM's by our DFT code. DD-RSH-CAM's share of exact exchange falls from 100% at short range to 18% at long range, which is the inverse of the crystal's electronic permittivity, and is half way between at 0.4 Å.", "Only its likeliest places were calculated, so a lower one may have been missed. Only the nearest neighbours are listed, so longer bonds may be left out.", "The remaining notes are on the crystal's structure and ground state.", "The gap in r²SCAN is typically 20 to 30% too narrow, by our tests."], "values": {"host_band_gap_eV": 3.33, "stable_charges": [1, -1], "transition_levels": [{"charges": "+1/-1", "above_valence_band_eV": 2.61, "below_conduction_band_eV": 0.72}]}, "structure": {"cell": {"a": 6.866, "b": 7.988, "c": 6.5}, "sites": [["Cd", "4a", 0.0876, 0.1235, 0], ["Zn", "4a", 0.0781, 0.6261, -0.0003], ["S", "4a", 0.0678, 0.6115, 0.6402], ["S", "4a", 0.097, 0.1386, 0.6083]], "relaxed_in": "r²SCAN", "starting_structure": "a calculated one from the Alexandria database"}, "ground_state": {"method": "r²SCAN", "program": "our DFT code", "energy_above_hull_meV_per_atom": 6, "magnetic_order": "none"}, "notes_on_the_results": {"notes": ["As the Fermi level rises through the gap, the defect's charge goes from +1 to −1. (+1/−1) lies 2.61 eV above the valence-band top and 0.72 eV below the conduction-band bottom. It takes more than one electron at once (negative U), and there the charge 0 lies 0.65 eV higher.", "Counting from the valence-band top, the study from r²SCAN's energies, in HSE06's gap of 2.7 eV, has (+1/−1) at 2.10 eV. That puts (+1/−1) 0.59 eV below HSE06's conduction-band bottom.", "At a charge of +1, it has 1 S at 1.31 Å, and one Zn atom has moved 0.8 Å away from it. At a charge of −1, it has 1 Zn at 1.85 Å and 2 Cd at 2.11 to 2.16 Å."]}, "run_times": {"this_property": ["Our DFT code, r²SCAN DFPT permittivity and Born charges with their ground state (16 atoms, 48 k-points, 150-point k-mesh for the density and further k-points of its own for the field's response): 89 s on 16 vCPUs (AMD EPYC).", "Our DFT code, RPA@r²SCAN dielectric matrix at one q-point with its ground state (16 atoms, 2 k-points, 1,487 empty bands, 150 eV screening cutoff): 37 s on 16 vCPUs (Intel Xeon).", "Our DFT code, DD-RSH-CAM single point (16 atoms, 36 k-points): 2.0 min on 16 vCPUs (AMD EPYC).", "Our DFT code, r²SCAN single point (16 atoms, 36 k-points): 22 s on 4 vCPUs (AMD EPYC).", "Our DFT code, HSE06 single point (16 atoms, 36 k-points): 91 s on 16 vCPUs (AMD EPYC).", "Our DFT code, r²SCAN single point with band energies (16 atoms, 54 k-points, bands at 4 k-points): 28 s on 4 vCPUs (AMD EPYC).", "Our DFT code, r²SCAN DFPT Γ-point phonons, permittivity and Born charges with their ground state (16 atoms, 48 k-points, 150-point k-mesh for the density and further k-points of its own for the field's response): 2.8 min on 16 vCPUs (AMD EPYC).", "pydefect, finite-size charge corrections, 18 runs: 2 to 3 s each on 4 vCPUs (AMD EPYC), summing to 41 s.", "Its runs, timed or not, include those on the perfect crystal, and the semilocal search for the defect's structures."]}}